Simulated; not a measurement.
{"formula": "Ba4AgAsI2", "space_group": "P2/m", "property": "magnetic ground state among collinear orders", "method": {"name": "r²SCAN+rVV10", "program": "dft", "known_error": "On metals with no moment on V to Ni or in an f shell in our tests, it told rightly whether a magnet has a net moment or is an antiferromagnet in 4 of 7, gave moments to 7 of 18 that have no magnetic order, and made weak magnets' moments several times too large. Its competing phases and elements may have used any of our builds. Put on one zero, their energies agreed within 0.13 meV per atom in nine of ten, but about one magnetic run in fifty ended in another state."}, "notes": ["The moments are spins alone, and a site's is that within a sphere whose radius is about 0.4 of its atom's shortest bond.", "A label such as Ba2 counts that element's sites, in the structure's order.", "The values with spin–orbit coupling rest on a further run, with no atom moved and the spins started along c. All the others leave it out.", "r²SCAN+rVV10 can give a metal moments that are too large, or that the real one lacks, and can choose the wrong order."], "caution": "Some of these results are doubtful; see the notes after them.", "values": {"magnetic_order": "ferromagnetic", "kind_of_order_is_decided_in_this_method": false, "net_moment_μB_per_formula_unit": 0.89, "magnetisation_T": 0.031, "site_moments_μB": {"Ba2": 0.05, "Ag": 0.06}, "spin_polarisation_at_fermi_level_percent": -3, "with_spin_orbit": {"net_spin_moment_μB_per_formula_unit": 1.29}, "without_it_on_the_same_k_points": {"net_spin_moment_μB_per_formula_unit": 1.29}, "list_of_orders": [{"order": "parallel spins", "energy_meV_per_magnetic_atom": 0}, {"order": "no moments", "energy_meV_per_magnetic_atom": 44}]}, "structure": {"cell": {"a": 8.275, "b": 4.772, "c": 8.735, "beta": 106.63}, "sites": [["Ba", "2m", 0.2645, 0, 0.7948], ["Ba", "2n", 0.2542, 0.5, 0.2263], ["Ag", "1a", 0, 0, 0], ["As", "1e", 0.5, 0.5, 0], ["I", "1f", 0, 0.5, 0.5], ["I", "1g", 0.5, 0, 0.5]], "relaxed_in": "r²SCAN+rVV10", "starting_structure": "a calculated one from the Alexandria database"}, "ground_state": {"method": "r²SCAN+rVV10", "program": "dft", "energy_above_hull_meV_per_atom": 65}, "notes_on_the_results": {"notes": ["By their coarse meshes of k-points, the list's energies can be several meV off.", "The polarisation is averaged over about 0.1 eV, and is negative since it favours the minority spin.", "The magnetic order is undecided, since no order with opposed spins was tried. The values are for parallel spins.", "This is the lowest state found from two collinear starts. The list's distances and energies, per Ag, are from rougher runs with fewer k-points, on the structure relaxed from parallel spins. With the two compared states relaxed and with the full k-points, the best other state lies 36 meV per Ag higher. Most of the moment lies outside the spheres of the atoms that count as magnetic, so these energies aren't couplings between those atoms' spins.", "Its states at the Fermi level have no value with spin–orbit coupling, since the ground state and the further runs with it and without it don't all have the same net moment, which may or may not be the coupling's doing."]}}